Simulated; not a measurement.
{"formula": "HgGeS", "space_group": "P3m1", "property": "orbital make-up of the electronic states", "method": {"name": "r²SCAN+rVV10, with Löwdin's projections of the states", "program": "our DFT code", "known_error": "In our tests on 61 crystals, our DFT code and VASP agreed within 0.05 eV on a centre and 1 point on a share nine times in ten, but another choice of orbitals often changes a share by 10 to 60% of itself, and typically moves a centre by 0.1 eV, or by 0.3 for an early metal's d and 0.7 for a metal's p."}, "notes": ["Our DFT code projects the states on free atoms' orbitals, made orthogonal by Löwdin's method, and our own script averages over energy, so counts and shares are approximate.", "A shell's centre is the mean energy of the middle 80% of its filled states, over all its element's atoms, and its marks are the means around their 10% and 90% points. Its count includes its share of the bonds, so a formally empty shell has one too.", "Energies are from the valence-band top, and states are counted down to −17 eV. A shell may have gaps between its marks, so its centre is a mean and needn't be a level. Weight in a distant band can pull a mark far out, and the centre too.", "The shares of the highest filled and the lowest empty state are means over any states that are degenerate with them. Those within 0.3 eV can differ, since a flatter band nearby can outweigh that state.", "These states are calculated without spin–orbit coupling, which would split Hg 5d.", "The remaining notes are on the crystal's structure and ground state.", "Without spin–orbit coupling, a narrow gap in r²SCAN+rVV10 of a compound of Sb, Te, Hg or Tl can be too wide as well as too narrow."], "caution": "Some of these results are doubtful; see the notes after them.", "structure": {"cell": {"a": 3.438, "c": 7.331}, "sites": [["Hg", "1a", 0, 0, 0], ["Ge", "1b", "1/3", "2/3", 0.3986], ["S", "1c", "2/3", "1/3", 0.5833]], "relaxed_in": "r²SCAN+rVV10", "starting_structure": "a calculated one from the Alexandria database"}, "values": {"filled_shells": {"Hg 5d": {"electrons_per_atom": 10.0, "centre_eV": -5.64, "lower_mark_eV": -6.1, "upper_mark_eV": -5.3}, "Ge 4s": {"electrons_per_atom": 1.8, "centre_eV": -6.84, "lower_mark_eV": -12.3, "upper_mark_eV": -1.0}, "Ge 4p": {"electrons_per_atom": 2.1, "centre_eV": null, "lower_mark_eV": null, "upper_mark_eV": -1.2}, "S 3p": {"electrons_per_atom": 4.4, "centre_eV": -3.68, "lower_mark_eV": -7.7, "upper_mark_eV": -1.2}}, "shares_within_0.3_eV_of_the_valence_band_top_percent": {"S 3p": 40, "Ge 4s": 16, "Ge 4p": 14, "Hg 5d": 1, "the rest": 29}, "shares_within_0.3_eV_of_the_conduction_band_bottom_percent": {"Ge 4p": 28, "S 3p": 18, "Ge 4s": 1, "the rest": 54}, "shares_of_the_highest_filled_state_percent": {"S 3p": 47, "Ge 4s": 18, "Ge 4p": 14, "Hg 5d": 2, "the rest": 19}, "shares_of_the_lowest_empty_state_percent": {"Ge 4p": 28, "S 3p": 18, "Ge 4s": 1, "the rest": 54}}, "ground_state": {"method": "r²SCAN+rVV10", "program": "our DFT code", "energy_above_hull_meV_per_atom": 83, "magnetic_order": "none"}, "notes_on_the_results": {"notes": ["Part of Ge 4p lies far down, among the s bands, which pull its lower mark down to −12.9 eV, and can pull its centre too, which comes out at −4.43 eV, so neither is given as a value.", "The rest of the states lies in shells that aren't named, such as most elements' outer s, or in no orbital, as between the atoms. At the conduction-band bottom it is so large that the named shells are a poor description. Most metals' empty p shells aren't projected on, so their neighbours' counts and shares take in part of that weight."]}, "run_times": {"this_property": ["Our DFT code, r²SCAN+rVV10 single point with density of states (3 atoms, 400 k-points, 2,888-point k-mesh for the density of states): 17 s on 4 vCPUs (AMD EPYC)."]}}